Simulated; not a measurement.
{"formula": "Hg2As3Br", "space_group": "C2/c", "property": "electronic permittivity and Born charges", "method": {"name": "HSE06 perturbation theory, with the ions held, on the structure from r²SCAN+rVV10", "program": "dft", "known_error": "In our tests of HSE06 on 19 crystals without moments, the electronic permittivity was typically 2% from the measured one, and at worst 35% too low."}, "notes": ["The indices and the reflectance, at normal incidence, hold well below the gap and above the vibrations, and the polarisability is by Clausius and Mossotti's relation. A single permittivity is a mean over directions, and the single index and the reflectance follow from the mean electronic permittivity. The principal indices are listed lowest first, and the birefringence is their spread.", "Tensors have x along a and y in the plane of a and b, and a Born tensor is that of the atom at its site's listed position, with a row for each direction of the field. An element's sites are numbered in the structure's order.", "The structure's stability wasn't tested in HSE06.", "The values leave out spin–orbit coupling.", "The remaining notes are on the crystal's structure and ground state.", "Without spin–orbit coupling, a narrow gap in r²SCAN+rVV10 of a compound of Sb, Te, Hg or Tl can be too wide as well as too narrow."], "caution": "Some of these results are doubtful; see the notes after them.", "values": {"electronic_permittivity": 10.8, "refractive_index": 3.29, "principal_refractive_indices": [3.139, 3.27, 3.455], "birefringence": 0.316, "reflectance_below_the_gap": 0.285, "electronic_polarisability_Å3_per_formula_unit": 27.9, "electronic_permittivity_tensor": [[11.0, 0, -1.0], [0, 10.7, 0], [-1.0, 0, 10.8]], "born_charges_e": [{"site": "Hg", "mean": 1.94, "tensor": [[2.17, -0.5, -0.1], [-0.49, 1.89, 0.16], [0, 0.15, 1.77]]}, {"site": "As1", "mean": -0.49, "tensor": [[-0.67, 0, 0.66], [0, -0.32, 0], [0.65, 0, -0.46]]}, {"site": "As2", "mean": -0.47, "tensor": [[-0.44, -0.23, -0.08], [0.04, -0.41, 0.28], [-0.29, 0.04, -0.55]]}, {"site": "Br", "mean": -2.47, "tensor": [[-2.79, 0, -0.32], [0, -2.63, 0], [-0.07, 0, -1.98]]}]}, "structure": {"cell": {"a": 8.121, "b": 9.32, "c": 8.171, "beta": 99.25}, "sites": [["Hg", "8f", 0.2213, 0.1321, 0.1538], ["As", "4e", 0, 0.295, 0.25], ["As", "8f", 0.1292, 0.4387, 0.4855], ["Br", "4e", 0, 0.8653, 0.25]], "relaxed_in": "r²SCAN+rVV10", "starting_structure": "a calculated one from the Materials Project"}, "ground_state": {"method": "r²SCAN+rVV10", "program": "dft", "energy_above_hull_meV_per_atom": 0, "magnetic_order": "none"}, "notes_on_the_results": {"notes": ["Those differ slightly, which adds to the error of any difference between the runs, and can by itself fail a check.", "The field's first k-mesh was too coarse, so HSE06's response is from a finer one.", "Where the gap without exact exchange is narrow or closed, as it is here, HSE06's electronic permittivity can be far off.", "The remaining notes are on the crystal's structure and ground state.", "Learned potentials relaxed some other structures of this formula and put them higher, and DFT didn't calculate them, so one may still be lower."]}, "run_times": {"this_property": ["HSE06 single point (12 atoms, 30 k-points): 19 s on 16 vCPUs (AMD EPYC).", "HSE06 DFPT permittivity and Born charges with their ground state (12 atoms, 30 k-points): 17 min on 32 vCPUs (Intel Xeon).", "r²SCAN DFPT permittivity and Born charges with their ground state (12 atoms, 30 k-points): 95 s on 16 vCPUs (AMD EPYC).", "r²SCAN DFPT permittivity and Born charges with their ground state (12 atoms, 75 k-points, further k-points of its own for the field's response): 1.8 min on 16 vCPUs (AMD EPYC).", "HSE06 DFPT permittivity and Born charges with their ground state (12 atoms, 135 k-points, further k-points of its own for the field's response): 22 min on 32 vCPUs (Intel Xeon).", "Together these used 22 vCPU-hours."]}}